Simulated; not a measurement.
{"formula": "TiCrNi14", "space_group": "P4/mmm", "property": "relaxed structure and formation energy", "method": {"name": "r²SCAN", "program": "dft", "known_error": "On magnetic metals in our tests, it missed measured formation enthalpies by 0.08 eV per atom and volumes by 2% on average. Its competing phases and elements may have used any of our builds. Put on one zero, their energies agreed within 0.13 meV per atom in nine of ten, but about one magnetic run in fifty ended in another state."}, "notes": ["A learned potential took the relaxation's first steps, and DFT finished it. No distortion of lower symmetry was looked for, except any that an order of spins or orbitals brings, so the crystal may be unstable against one.", "The hull is built from a list of measured and predicted phases of these elements, in the same method. Most of those were relaxed by a learned potential and then loosely by DFT, which in a few left the potential's cell as it was.", "In our tests the cohesive energies of 22 transition metals missed by 0.4 eV per atom on average, and a compound carries its elements' errors in proportion.", "The states at the Fermi level are averaged over about 0.1 eV.", "A label such as Ni1 counts that element's sites, in the structure's order.", "Our list of phases has no other structure of this formula, so none was compared.", "r²SCAN puts the magnetic metals Cr, Fe and Co too low in energy beside many of their compounds, so one that has been made can seem unstable, most of all where that element is among its competing phases. In our tests, the formation energies of CoSb, Co₂P, Zr₂Co, HfCo₂, FeGe, FeSi and Cr₃Si lay about 0.1 to 0.2 eV per atom above measured ones, but those of Pt's alloys with Cr or Fe (CrPt₃, FePt, FePt₃ and Fe₃Pt) lay about as far below.", "r²SCAN can give a metal moments that are too large, or that the real one lacks, and can choose the wrong order."], "caution": "Some of these results are doubtful; see the notes after them.", "values": {"formation_energy_eV_per_atom": -0.079, "energy_above_hull_meV_per_atom": 37, "cohesive_energy_eV_per_atom": 4.66, "band_gap_eV": 0.0, "states_at_fermi_level_per_eV_per_atom": 1.17, "unenhanced_sommerfeld_coefficient_mJ_per_K2_per_mol_of_atoms": 2.77, "density_g_per_cm3": 8.79, "volume_Å3_per_atom": 10.88, "magnetic_order": "ferrimagnetic", "kind_of_order_is_decided_in_this_method": false, "net_moment_μB_per_formula_unit": 4.24, "dimensions_of_bonding": 3, "is_polar": false, "nearest_neighbours_Å": {"Ni–Ni": 2.46, "Cr–Ni": 2.49, "Ti–Ni": 2.49}, "neighbours": {"Ti": "12 Ni (4 at 2.49 and 8 at 2.52 Å) [cuboctahedron]", "Cr": "12 Ni (4 at 2.49 and 8 at 2.51 Å) [cuboctahedron]", "Ni1, Ni2 and Ni3": "12 Ni at 2.46 to 2.49 Å [cuboctahedron]", "Ni4": "2 Ti at 2.49 Å, 2 Cr at 2.49 Å and 8 Ni at 2.51 Å [cuboctahedron]", "Ni5": "10 Ni at 2.46 to 2.51 Å, 1 Cr at 2.51 Å and 1 Ti at 2.52 Å [cuboctahedron]"}, "shortest_distances_of_other_pairs_Å": {"Ti–Cr": 3.52}, "lowest_mixture_of_other_formulas": [{"formula": "Ni", "share_of_atoms": 0.688}, {"formula": "TiNi3", "space_group": "P6_3/mmc", "share_of_atoms": 0.25, "formation_energy_eV_per_atom": -0.465, "structure_is_from": "the Materials Project"}, {"formula": "Cr", "share_of_atoms": 0.062}], "energy_above_that_mixture_meV_per_atom": 37}, "structure": {"cell": {"a": 4.972, "c": 7.043}, "sites": [["Ti", "1a", 0, 0, 0], ["Cr", "1c", 0.5, 0.5, 0], ["Ni", "1b", 0, 0, 0.5], ["Ni", "1d", 0.5, 0.5, 0.5], ["Ni", "2e", 0, 0.5, 0.5], ["Ni", "2f", 0, 0.5, 0], ["Ni", "8r", 0.2508, 0.2508, 0.2553]], "relaxed_in": "r²SCAN", "before_relaxation": {"source": "a calculated one from the Alexandria database", "space_group": "P4/mmm", "cell": {"a": 5.021, "c": 7.07}, "sites": [["Ti", "1a", 0, 0, 0], ["Cr", "1c", 0.5, 0.5, 0], ["Ni", "1b", 0, 0, 0.5], ["Ni", "1d", 0.5, 0.5, 0.5], ["Ni", "2e", 0, 0.5, 0.5], ["Ni", "2f", 0, 0.5, 0], ["Ni", "8r", 0.2525, 0.2525, 0.2517]]}}, "notes_on_the_results": {"notes": ["The formation energy is relative to ω-Ti (lower in r²SCAN than its usual form), antiferromagnetic bcc Cr and ferromagnetic fcc Ni.", "The magnetic order is undecided, since the lowest states are too close to rank with confidence."]}, "run_times": {"relaxation_and_ground_state": ["The learned potential PET-OMat, first guess at the structure, which DFT may not use (16 atoms): 9 s on 4 vCPUs (AMD EPYC).", "r²SCAN single point, 2 runs (16 atoms, spin-polarised): 57 s (245 k-points, light settings) and 2.2 min (64 k-points) on 4 vCPUs.", "r²SCAN single point, 5 runs (32 atoms, spin-polarised, light settings): from 22 s (100 k-points) to 76 s (96 k-points) on 16 vCPUs, summing to 4.1 min.", "r²SCAN relaxation, 2 runs (16 atoms, 216 k-points, spin-polarised): 14 s (4 steps) and 18 s (6 steps) on 16 vCPUs (AMD EPYC).", "r²SCAN single point, 6 runs (16 atoms, light settings): from 17 s (245 k-points) to 49 s (256 k-points, spin-polarised) on 4 vCPUs (Intel Xeon), summing to 3.8 min.", "r²SCAN single point, 2 runs (16 atoms, 1,210 k-points, spin-polarised): 31 to 52 s each on 16 vCPUs.", "r²SCAN single point with band energies (16 atoms, 1,210 k-points, bands at 144 k-points, spin-polarised): 53 s on 16 vCPUs (AMD EPYC).", "Together these used 2.3 vCPU-hours."]}}